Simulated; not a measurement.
{"material": "amorphous Al₀.₆Ta₀.₄O₁.₉ on monolayer WSe₂", "family": "amorphous insulators on monolayer channels", "design": {"channel": "WSe2", "host": "Al", "guest": "Ta", "share": 0.4, "nitrogen": 0}, "what": "one periodic stack of amorphous Al₀.₆Ta₀.₄O₁.₉ and monolayer WSe₂, with two interfaces", "formula": "Al26Ta18W12H8O88Se24", "method": "A stack is periodic, with one perfect trigonal prismatic sheet of 12 formula units between the two faces of a film of the insulator. The film was melted and quenched alone by the learned potential PET-MAD, with every mass set to 25 u, and four hydrogens on each face, which extra anions balance (two H₂O in an oxide). Restraints kept it within 21 Å, the anions apart, and each hydrogen on an anion near its face. That potential, with D3's dispersion, laid the sheet on the film and set the stack's height. Then r²SCAN+rVV10 relaxed its atoms for up to about eight steps at Γ, and r²SCAN at one other k-point lined up the sheet and the film's middle by the potentials at their atoms. The insulator's edges are medians over 6 cells of the glass alone, which PET-MAD quenched and r²SCAN relaxed. They are from PBE0 with 1/ε∞ of exact exchange, in one snapshot of PET-MAD's zero-point and 300 K vibrations. The sheet is cut from the 2H crystal, as r²SCAN+rVV10 relaxes that. Its edges are the free sheet's in HSE06, each moved as spin–orbit coupling moves r²SCAN's. The code is our DFT code, but for the crystal, the spin–orbit shifts and the glass's ε∞, which are VASP's.", "check_against_measurements": {"summary": "This method failed its check, against 20 barriers for holes by photoemission on MoS₂ and WS₂ of one or more layers. A change of insulator was 1.31 eV off (root mean square), where 0.5 was allowed and predicting no change gives 1.28. The values were 1.0 eV off, and the worst, one each of TiO₂ and ZnO, 2.5 eV. Three changes of channel on silica were 0.95 eV off, against 0.57. Six conduction edges by internal photoemission were from 0.4 eV too low to 1.4 eV too high. These figures are from before hydrogen was tethered to the anions in the melt. The channel's gap, which the barrier for electrons subtracts, is unchecked, as are the density, the permittivity and the bonds.", "properties": {}}, "caveats": ["The barriers rest on the dipoles of the film's faces, which the potential and the assumed amount of hydrogen set, and the standard errors leave that out. The potential feels no long-range field, and nothing keeps a film unpolarised. So a stack's barriers are for the film's middle, between faces whose own can differ by 2 eV. An insulator that is grown on a sheet may meet it quite differently, and its screening of the sheet's gap isn't included.", "A stack has a gap if r²SCAN gives it over 0.3 eV at its one k-point. The others are averaged in, and the mean is unsound if they are the majority.", "By our own rule, a cell is partly crystallised if its cations' strongest Bragg peak is over half a perfect crystal's. Glassy ones have 0.15 to 0.4 of it, and some lie between.", "The hybrid's gaps of these glasses can miss those of real films by about 2 eV either way. Silica's is 9.9 eV against a measured 8.9 (Afanas'ev and Stesmans, 2000).", "The quick quench leaves defects in some films, such as molecules of water, or silicon with under four anions."], "this_stack": {"electron_barrier_ev": 0.681, "hole_barrier_ev": 4.044, "r2scan_gap_at_one_k_point_ev": 1.789}, "mean_of_all_stacks": {"electron_barrier_ev": 0.874, "hole_barrier_ev": 3.851, "percent_with_a_gap": 100.0}, "partly_crystallised": false, "strongest_bragg_peak_of_the_cations": 0.208, "closest_pair_across_without_hydrogen": {"atoms": "Se–O", "angstrom": 2.9}, "hydrogens_on_no_anion": 0, "oxygens_with_two_or_more_hydrogens": 1, "quench_ps": 14.4, "structure_from_learned_potential": {"lattice_angstrom": [[11.424, 0.0, 0.0], [-5.712, 9.894, 0.0], [0.0, 0.0, 27.259]], "sites_fractional": [["W", 0.2033, 0.6703, 0.0556], ["Se", 0.8694, 0.3367, 0.9934], ["Se", 0.8723, 0.3348, 0.1143], ["W", 0.3688, 0.0024, 0.0559], ["Se", 0.0363, 0.6702, 0.9947], ["Se", 0.0371, 0.6704, 0.1169], ["W", 0.2025, 0.1693, 0.0553], ["Se", 0.8692, 0.8351, 0.9945], ["Se", 0.8698, 0.8377, 0.1167], ["W", 0.3695, 0.5033, 0.0554], ["Se", 0.0367, 0.1686, 0.9933], ["Se", 0.0358, 0.1701, 0.1157], ["W", 0.536, 0.8367, 0.0556], ["Se", 0.2046, 0.5048, 0.9938], ["Se", 0.2019, 0.5021, 0.116], ["W", 0.5361, 0.3357, 0.056], ["Se", 0.203, 0.003, 0.9945], ["Se", 0.2029, 0.0038, 0.117], ["W", 0.7034, 0.6702, 0.0561], ["Se", 0.3707, 0.3367, 0.9947], ["Se", 0.3689, 0.3362, 0.1164], ["W", 0.8694, 0.0029, 0.0549], ["Se", 0.537, 0.67, 0.995], ["Se", 0.5357, 0.6699, 0.1168], ["W", 0.7034, 0.1687, 0.0547], ["Se", 0.3697, 0.8367, 0.9946], ["Se", 0.3695, 0.8365, 0.117], ["W", 0.8718, 0.5031, 0.0558], ["Se", 0.5354, 0.1693, 0.9948], ["Se", 0.5373, 0.1692, 0.1166], ["W", 0.0368, 0.8372, 0.0558], ["Se", 0.7048, 0.5026, 0.9963], ["Se", 0.7038, 0.5025, 0.1168], ["W", 0.0375, 0.3361, 0.0538], ["Se", 0.7022, 0.0018, 0.9937], ["Se", 0.7033, 0.0033, 0.116], ["O", 0.7598, 0.1325, 0.8696], ["O", 0.7678, 0.8057, 0.535], ["O", 0.8593, 0.4264, 0.8317], ["O", 0.7422, 0.7747, 0.3976], ["O", 0.0655, 0.0202, 0.3949], ["Al", 0.1812, 0.2317, 0.6934], ["O", 0.5292, 0.5554, 0.6258], ["O", 0.8563, 0.6939, 0.3201], ["O", 0.6473, 0.4683, 0.8112], ["O", 0.8782, 0.9851, 0.3114], ["Al", 0.8738, 0.3118, 0.3707], ["Al", 0.9967, 0.6908, 0.6253], ["Al", 0.3232, 0.5622, 0.3802], ["Ta", 0.7339, 0.2332, 0.827], ["Al", 0.5528, 0.3965, 0.8642], ["O", 0.5935, 0.8411, 0.6033], ["O", 0.875, 0.7206, 0.8316], ["Al", 0.7102, 0.9253, 0.2934], ["O", 0.2262, 0.4948, 0.3276], ["O", 0.0263, 0.9032, 0.4932], ["O", 0.9808, 0.2708, 0.5388], ["O", 0.5224, 0.0641, 0.565], ["Ta", 0.706, 0.8738, 0.6743], ["O", 0.3424, 0.3848, 0.6764], ["O", 0.3377, 0.8257, 0.6296], ["O", 0.1809, 0.4998, 0.522], ["Ta", 0.8352, 0.1922, 0.6989], ["Al", 0.6579, 0.5493, 0.7556], ["Al", 0.9382, 0.8742, 0.5497], ["O", 0.5771, 0.3458, 0.5272], ["Ta", 0.3904, 0.8334, 0.451], ["Ta", 0.1674, 0.9148, 0.7159], ["Ta", 0.0044, 0.5014, 0.5365], ["O", 0.5162, 0.635, 0.5358], ["O", 0.1326, 0.2154, 0.6286], ["O", 0.831, 0.5504, 0.6374], ["O", 0.8331, 0.3998, 0.5627], ["O", 0.7997, 0.3396, 0.2142], ["O", 0.6027, 0.1763, 0.2921], ["Ta", 0.8627, 0.8497, 0.7903], ["Al", 0.8348, 0.5558, 0.8122], ["O", 0.7766, 0.3157, 0.699], ["Ta", 0.683, 0.6672, 0.3425], ["Al", 0.7129, 0.4419, 0.5825], ["O", 0.8462, 0.2038, 0.7732], ["O", 0.3004, 0.1118, 0.602], ["O", 0.3833, 0.7903, 0.525], ["O", 0.6965, 0.5747, 0.5604], ["O", 0.0828, 0.6031, 0.6053], ["Al", 0.5259, 0.4676, 0.4083], ["Al", 0.647, 0.6931, 0.5841], ["O", 0.6482, 0.0262, 0.7042], ["O", 0.3332, 0.7137, 0.4], ["Al", 0.5074, 0.9867, 0.7493], ["O", 0.3125, 0.9134, 0.2419], ["O", 0.0234, 0.2109, 0.7202], ["O", 0.4829, 0.5773, 0.3748], ["Al", 0.2285, 0.6489, 0.6402], ["O", 0.9796, 0.7136, 0.4189], ["O", 0.3789, 0.0176, 0.3405], ["Ta", 0.9709, 0.1898, 0.5987], ["O", 0.2351, 0.8406, 0.4636], ["O", 0.5813, 0.1265, 0.788], ["O", 0.4982, 0.004, 0.4263], ["O", 0.2808, 0.6042, 0.6958], ["Al", 0.0133, 0.0239, 0.4539], ["Ta", 0.2917, 0.3611, 0.8015], ["O", 0.3445, 0.9681, 0.7317], ["O", 0.9562, 0.3062, 0.6442], ["Ta", 0.6973, 0.7878, 0.4661], ["Al", 0.3967, 0.5609, 0.6583], ["O", 0.6214, 0.9667, 0.3369], ["O", 0.8422, 0.9658, 0.4607], ["O", 0.0973, 0.7572, 0.6799], ["O", 0.6179, 0.5763, 0.4604], ["Al", 0.5539, 0.4947, 0.518], ["Al", 0.0666, 0.7798, 0.4733], ["O", 0.6058, 0.274, 0.8752], ["O", 0.3627, 0.3909, 0.5251], ["O", 0.0056, 0.6604, 0.5214], ["O", 0.148, 0.0473, 0.6802], ["O", 0.639, 0.7488, 0.2915], ["O", 0.3129, 0.5771, 0.6058], ["O", 0.4012, 0.319, 0.4289], ["O", 0.9674, 0.2649, 0.4099], ["O", 0.6905, 0.7091, 0.7649], ["O", 0.7083, 0.8752, 0.8305], ["O", 0.1422, 0.7626, 0.326], ["O", 0.5591, 0.3204, 0.6168], ["O", 0.5925, 0.5233, 0.9062], ["Ta", 0.077, 0.3453, 0.4637], ["Ta", 0.4649, 0.8816, 0.581], ["Al", 0.3028, 0.2585, 0.4792], ["O", 0.9563, 0.0311, 0.8117], ["O", 0.9486, 0.4863, 0.3586], ["O", 0.1408, 0.9919, 0.294], ["O", 0.039, 0.8761, 0.763], ["Al", 0.4987, 0.4049, 0.6539], ["Ta", 0.9789, 0.6601, 0.3554], ["O", 0.1473, 0.2471, 0.3186], ["Al", 0.1283, 0.0433, 0.6133], ["Al", 0.7754, 0.4669, 0.6939], ["O", 0.8309, 0.5688, 0.7468], ["O", 0.1187, 0.3185, 0.8187], ["Ta", 0.4473, 0.1805, 0.5586], ["Al", 0.4121, 0.681, 0.7429], ["O", 0.2347, 0.4544, 0.431], ["Ta", 0.7518, 0.2, 0.2614], ["O", 0.8796, 0.2572, 0.3096], ["O", 0.7025, 0.2359, 0.3841], ["O", 0.7233, 0.0306, 0.2428], ["O", 0.9739, 0.4393, 0.4712], ["O", 0.8163, 0.0598, 0.6402], ["Al", 0.2511, 0.9252, 0.2984], ["Ta", 0.556, 0.0752, 0.36], ["Al", 0.3387, 0.5311, 0.5453], ["O", 0.0297, 0.8478, 0.5983], ["O", 0.5573, 0.8167, 0.4609], ["O", 0.2528, 0.2343, 0.7534], ["O", 0.6407, 0.4908, 0.361], ["Al", 0.9888, 0.1828, 0.7856], ["O", 0.4661, 0.8295, 0.7729], ["O", 0.9964, 0.0374, 0.5733], ["O", 0.3814, 0.3258, 0.8506], ["O", 0.3917, 0.5371, 0.7762], ["O", 0.5308, 0.7167, 0.6933], ["O", 0.1233, 0.195, 0.4741], ["O", 0.7674, 0.7863, 0.635], ["O", 0.3316, 0.1342, 0.5062], ["Ta", 0.0573, 0.0648, 0.3298], ["O", 0.831, 0.9283, 0.7244], ["O", 0.6061, 0.4429, 0.7045], ["H", 0.2499, 0.8733, 0.2153], ["H", 0.1611, 0.5213, 0.3191], ["H", 0.1751, 0.3472, 0.3205], ["H", 0.7622, 0.3967, 0.2076], ["H", 0.6198, 0.8418, 0.8149], ["H", 0.6713, 0.6091, 0.8997], ["H", 0.5762, 0.2175, 0.9042], ["H", 0.7338, 0.9628, 0.846]]}, "structure_after_r2scan": {"lattice_angstrom": [[11.424, 0.0, 0.0], [-5.712, 9.894, 0.0], [0.0, 0.0, 27.259]], "sites_fractional": [["W", 0.2934, 0.6748, 0.051], ["Se", 0.9599, 0.3417, 0.9892], ["Se", 0.9613, 0.3406, 0.1119], ["W", 0.4579, 0.0068, 0.0508], ["Se", 0.1261, 0.6742, 0.9899], ["Se", 0.1269, 0.675, 0.1124], ["W", 0.2926, 0.1741, 0.0509], ["Se", 0.9588, 0.841, 0.9897], ["Se", 0.9599, 0.8421, 0.1124], ["W", 0.4599, 0.5082, 0.0508], ["Se", 0.1261, 0.1741, 0.9894], ["Se", 0.1264, 0.1751, 0.112], ["W", 0.6264, 0.8431, 0.0518], ["Se", 0.2939, 0.5087, 0.9893], ["Se", 0.293, 0.5077, 0.112], ["W", 0.6258, 0.3413, 0.0509], ["Se", 0.2919, 0.0075, 0.9894], ["Se", 0.2923, 0.0077, 0.1123], ["W", 0.7929, 0.6752, 0.0513], ["Se", 0.4587, 0.3405, 0.9897], ["Se", 0.4593, 0.3412, 0.1122], ["W", 0.9594, 0.0081, 0.051], ["Se", 0.6267, 0.6779, 0.9909], ["Se", 0.6258, 0.675, 0.1126], ["W", 0.7938, 0.175, 0.0507], ["Se", 0.46, 0.8413, 0.9897], ["Se", 0.4585, 0.8417, 0.1127], ["W", 0.9604, 0.5074, 0.0513], ["Se", 0.6255, 0.1742, 0.9898], ["Se", 0.625, 0.173, 0.1115], ["W", 0.1259, 0.8413, 0.051], ["Se", 0.7945, 0.5084, 0.9904], ["Se", 0.7928, 0.5078, 0.1121], ["W", 0.1268, 0.3416, 0.0504], ["Se", 0.7927, 0.0078, 0.9897], ["Se", 0.794, 0.0096, 0.1126], ["O", 0.7275, 0.125, 0.8683], ["O", 0.7433, 0.8061, 0.5382], ["O", 0.8236, 0.423, 0.8318], ["O", 0.7228, 0.776, 0.4004], ["O", 0.0415, 0.0187, 0.3964], ["Al", 0.1574, 0.2322, 0.6963], ["O", 0.5019, 0.5542, 0.6281], ["O", 0.8367, 0.6956, 0.3223], ["O", 0.6141, 0.4762, 0.8089], ["O", 0.8522, 0.9773, 0.3142], ["Al", 0.8523, 0.3089, 0.3686], ["Al", 0.9698, 0.6886, 0.6266], ["Al", 0.3021, 0.5617, 0.3819], ["Ta", 0.702, 0.2296, 0.8273], ["Al", 0.5348, 0.4013, 0.865], ["O", 0.569, 0.8356, 0.6066], ["O", 0.8387, 0.7216, 0.8293], ["Al", 0.6856, 0.9199, 0.2939], ["O", 0.2064, 0.4914, 0.3293], ["O", 0.0015, 0.9013, 0.4944], ["O", 0.9552, 0.2678, 0.5406], ["O", 0.4991, 0.0633, 0.5685], ["Ta", 0.6781, 0.8637, 0.6815], ["O", 0.3167, 0.382, 0.6781], ["O", 0.311, 0.8216, 0.6303], ["O", 0.1564, 0.4971, 0.5235], ["Ta", 0.8093, 0.1832, 0.7011], ["Al", 0.639, 0.5568, 0.7523], ["Al", 0.9146, 0.8737, 0.5511], ["O", 0.5544, 0.3469, 0.5287], ["Ta", 0.369, 0.8355, 0.4515], ["Ta", 0.1412, 0.9147, 0.7169], ["Ta", 0.9803, 0.4996, 0.5372], ["O", 0.4905, 0.6327, 0.5384], ["O", 0.1055, 0.2147, 0.6309], ["O", 0.8061, 0.5449, 0.639], ["O", 0.8085, 0.3985, 0.5632], ["O", 0.7959, 0.3248, 0.2073], ["O", 0.5879, 0.1736, 0.2899], ["Ta", 0.8394, 0.8594, 0.7903], ["Al", 0.8014, 0.5547, 0.8131], ["O", 0.7462, 0.3045, 0.7003], ["Ta", 0.6634, 0.6681, 0.3449], ["Al", 0.6892, 0.4408, 0.5838], ["O", 0.8217, 0.2048, 0.7748], ["O", 0.2775, 0.1172, 0.6032], ["O", 0.363, 0.7931, 0.5265], ["O", 0.6718, 0.5752, 0.5638], ["O", 0.0556, 0.6009, 0.6064], ["Al", 0.5061, 0.4688, 0.411], ["Al", 0.6213, 0.6947, 0.5876], ["O", 0.6176, 0.0176, 0.705], ["O", 0.3109, 0.7123, 0.4017], ["Al", 0.4798, 0.9845, 0.749], ["O", 0.2995, 0.9058, 0.2481], ["O", 0.0041, 0.217, 0.7231], ["O", 0.4627, 0.5782, 0.378], ["Al", 0.2009, 0.6459, 0.6407], ["O", 0.9544, 0.7096, 0.421], ["O", 0.3578, 0.0273, 0.3418], ["Ta", 0.9428, 0.1849, 0.6005], ["O", 0.2123, 0.8405, 0.465], ["O", 0.5554, 0.1273, 0.786], ["O", 0.4757, 0.0026, 0.4248], ["O", 0.2463, 0.5979, 0.6968], ["Al", 0.9894, 0.0231, 0.4553], ["Ta", 0.269, 0.3652, 0.8044], ["O", 0.3181, 0.9673, 0.7317], ["O", 0.9269, 0.2992, 0.6465], ["Ta", 0.6746, 0.788, 0.4684], ["Al", 0.3676, 0.5567, 0.6603], ["O", 0.5941, 0.9604, 0.3365], ["O", 0.8193, 0.9674, 0.4639], ["O", 0.069, 0.7564, 0.6812], ["O", 0.5967, 0.5773, 0.4634], ["Al", 0.5311, 0.4957, 0.5207], ["Al", 0.0438, 0.7791, 0.4745], ["O", 0.5671, 0.2627, 0.8725], ["O", 0.3389, 0.3879, 0.5277], ["O", 0.9818, 0.659, 0.5224], ["O", 0.1248, 0.0491, 0.6814], ["O", 0.6143, 0.7432, 0.2934], ["O", 0.2848, 0.5721, 0.6074], ["O", 0.38, 0.3206, 0.4315], ["O", 0.9449, 0.264, 0.4098], ["O", 0.6826, 0.7239, 0.751], ["O", 0.6775, 0.8702, 0.8301], ["O", 0.1228, 0.763, 0.3305], ["O", 0.5352, 0.3194, 0.6181], ["O", 0.6298, 0.5235, 0.9069], ["Ta", 0.0526, 0.3428, 0.4639], ["Ta", 0.4428, 0.88, 0.5832], ["Al", 0.28, 0.2566, 0.4811], ["O", 0.9327, 0.0362, 0.8153], ["O", 0.9262, 0.4839, 0.3589], ["O", 0.1158, 0.9853, 0.2955], ["O", 0.0123, 0.8816, 0.7636], ["Al", 0.473, 0.4027, 0.6548], ["Ta", 0.9567, 0.6577, 0.3575], ["O", 0.1228, 0.2413, 0.3193], ["Al", 0.1054, 0.0476, 0.6146], ["Al", 0.7498, 0.4581, 0.6952], ["O", 0.8061, 0.5641, 0.7473], ["O", 0.0961, 0.3232, 0.821], ["Ta", 0.4252, 0.1806, 0.5601], ["Al", 0.3746, 0.6779, 0.7439], ["O", 0.2117, 0.4526, 0.4324], ["Ta", 0.7364, 0.1952, 0.2581], ["O", 0.8604, 0.2554, 0.308], ["O", 0.6816, 0.2326, 0.3837], ["O", 0.7042, 0.023, 0.2428], ["O", 0.9512, 0.438, 0.472], ["O", 0.7928, 0.0522, 0.6431], ["Al", 0.2293, 0.923, 0.3012], ["Ta", 0.5354, 0.0763, 0.3572], ["Al", 0.3133, 0.5274, 0.5472], ["O", 0.0037, 0.8458, 0.5998], ["O", 0.5349, 0.8167, 0.4625], ["O", 0.2315, 0.2367, 0.7568], ["O", 0.6226, 0.493, 0.3646], ["Al", 0.9656, 0.1877, 0.7882], ["O", 0.4333, 0.827, 0.7739], ["O", 0.975, 0.0378, 0.5738], ["O", 0.3639, 0.3478, 0.8562], ["O", 0.3636, 0.5391, 0.7773], ["O", 0.4949, 0.7118, 0.6952], ["O", 0.1006, 0.1936, 0.4758], ["O", 0.741, 0.7808, 0.6409], ["O", 0.3101, 0.1322, 0.5074], ["Ta", 0.0325, 0.0593, 0.3308], ["O", 0.8122, 0.9579, 0.7291], ["O", 0.5825, 0.4405, 0.7045], ["H", 0.2495, 0.8371, 0.2243], ["H", 0.1433, 0.5182, 0.3185], ["H", 0.1518, 0.341, 0.3214], ["H", 0.7804, 0.3925, 0.1926], ["H", 0.5871, 0.8359, 0.8163], ["H", 0.6746, 0.6175, 0.8983], ["H", 0.5615, 0.2285, 0.9055], ["H", 0.7018, 0.9563, 0.8471]]}, "definitions": "The barrier for holes is the channel's valence edge less the insulator's, and that for electrons is the insulator's conduction edge less the channel's. By our own rule, the glass's valence edge passes over one filled level for every 20 anions, which in oxides usually puts it 0.2 to 0.7 eV under the highest, and with nitrogen can put it further. Its conduction edge passes over up to as many empty levels that are spread over fewer than ten atoms.", "run_times": ["r²SCAN and HSE06 on the channel in our DFT code, 2 runs (3 to 12 atoms): 24 to 45 s each on 16 vCPUs (AMD EPYC, Intel Xeon).", "melt, quench and vibrations of the glass with PET-MAD, 6 runs (110 atoms): 2,132 to 2,252 s each on 4 vCPUs (AMD EPYC).", "r²SCAN relaxation of the glass in our DFT code, 6 runs (110 atoms): 205 to 323 s each on 16 vCPUs (AMD EPYC, Intel Xeon).", "levels of the glass in our DFT code, once with HSE06 and twice with dielectric-dependent PBE0, 6 runs (110 atoms): 183 to 778 s each on 16 vCPUs (AMD EPYC, Intel Xeon).", "melt and quench of the film with PET-MAD, 16 runs (140 atoms): 968 to 2,696 s each on 4 vCPUs (AMD EPYC, Intel Xeon).", "relaxation of the sheet on the film with PET-MAD and D3, 16 runs (176 atoms): 265 to 704 s each on 4 vCPUs (AMD EPYC, Intel Xeon).", "r²SCAN+rVV10 relaxation of the stack in our DFT code, 16 runs (176 atoms): 73 to 151 s each on 16 vCPUs (AMD EPYC, Intel Xeon)."]}